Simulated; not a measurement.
{"formula": "Cs7Cu6F19", "space_group": "P2_1/c", "property": "Bader charges", "method": {"name": "r²SCAN+U (U = 3 eV on Cu), with Bader's analysis of the density", "program": "our DFT code", "known_error": "In our tests on over 100 crystals, our DFT code's and VASP's mean charges of an element differed by 0.01 e in the median, and by about 0.3 e at most, in perchlorates, where our DFT code's match a calculation with all the electrons."}, "notes": ["A Bader charge is not an oxidation state: in a salt it's usually smaller, and in an alloy it also counts how the atoms share the space.", "Our own script averages the atoms' charges, and gives any maximum of the density on a bond between two like atoms of a non-metal or metalloid to those atoms.", "The remaining notes are on the crystal's structure and ground state.", "In our tests on five chlorides and bromides, the gap in r²SCAN with a U was up to 1.5 eV too narrow. We have tested no fluoride, whose gap may be several eV too narrow.", "r²SCAN+U can choose the wrong magnetic order, or give one to a crystal that really has none."], "values": {"mean_charges_e": {"Cs": 0.93, "Cu": 1.4, "F": -0.78}, "mean_basin_volumes_Å3": {"Cs": 33.2, "Cu": 9.1, "F": 14.5}}, "structure": {"cell": {"a": 11.533, "b": 6.269, "c": 15.78, "beta": 98.18}, "sites": [["Cs", "2a", 0, 0, 0], ["Cs", "4e", 0.0949, 0.0084, 0.7071], ["Cs", "4e", 0.3407, -0.0042, 0.9346], ["Cs", "4e", 0.4462, 0.009, 0.6534], ["Cu", "4e", 0.1699, 0.0061, 0.4862], ["Cu", "4e", 0.2279, 0.5018, 0.8226], ["Cu", "4e", 0.2717, 0.5061, 0.6549], ["F", "2c", 0, 0, 0.5], ["F", "4e", 0.1222, 0.4998, 0.694], ["F", "4e", 0.1345, 0.1991, 0.3904], ["F", "4e", 0.1402, 0.7209, 0.8644], ["F", "4e", 0.2089, 0.7086, 0.0681], ["F", "4e", 0.2252, 0.2226, 0.0755], ["F", "4e", 0.3135, 0.22, 0.2812], ["F", "4e", 0.3162, 0.7026, 0.754], ["F", "4e", 0.3283, 0.5019, 0.9531], ["F", "4e", 0.4241, 0.5112, 0.6268]], "relaxed_in": "r²SCAN+U (U = 3 eV on Cu)", "starting_structure": "a measured one from the Crystallography Open Database"}, "ground_state": {"method": "r²SCAN+U", "program": "our DFT code", "energy_above_hull_meV_per_atom": 0, "magnetic_order": "antiferromagnetic"}, "run_times": {"this_property": ["Our DFT code, r²SCAN+U single point with Bader charges (64 atoms, 36 k-points, spin-polarised): 6.9 min on 16 vCPUs (AMD EPYC)."]}}